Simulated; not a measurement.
{"formula": "K3Y2NpTe6", "space_group": "C2/m", "property": "Mössbauer parameters", "of": {"nucleus": "237Np"}, "method": {"name": "r²SCAN+rVV10", "program": "dft", "known_error": "In our tests its isomer shifts missed 6 measured ones by 6 mm/s on average, of a range of 92."}, "notes": ["The parameters are for atoms at rest. They are calculated with harder PAW data than usual. Velocities are for the γ ray of 59.54 keV. The coupling is eQVzz, for the ground level's tabulated quadrupole moment Q of +3886 mb (Stone, IAEA, INDC(NDS)-0833, 2021).", "The isomer shift is against NpAl₂, from the density at the nucleus by a straight line that is fitted to the measured shifts of 6 sites. So few sites, of which only one is in a metal, make the known error itself unsure. The one of Np(VI) was missed by 16 mm/s when it was left out of the fit. We haven't compared this nucleus's calculated couplings with measured ones.", "Spin–orbit coupling is left out, which can move the gradients at and beside Np and Te. In our tests it moved some heavy elements' by next to nothing, and Bi's in Bi₂Se₃ by over half.", "The gradients are those of the magnetic state, whose order, uneven filling of the orbitals or slight distortion can give a site a gradient or an asymmetry that the structure's symmetry forbids.", "The remaining notes are on the crystal's structure and ground state.", "A partly filled 5f shell has several states in r²SCAN, and a calculation can end in one that is up to 0.1 eV per atom above the lowest, with another gap and another ranking of the magnetic orders.", "The ground state's moments on neptunium are the spins alone, without the orbital moments that spin–orbit coupling brings. The real moments on neptunium, and their order, may be quite different, or they may vanish.", "With moments on an open 5f shell, the gap in r²SCAN+rVV10 was typically one to two thirds of HSE06's in our tests, both without spin–orbit coupling, which may narrow them.", "With spin–orbit coupling a gap in r²SCAN+rVV10 is usually too narrow, so it needn't be nearer the real one than the gap without.", "r²SCAN+rVV10 can choose the wrong magnetic order, or give one to a crystal that really has none."], "caution": "The crystal's structure or ground state is in some doubt; see the notes after the results.", "structure": {"cell": {"a": 7.815, "b": 13.497, "c": 8.502, "beta": 107.73}, "sites": [["K", "2a", 0, 0, 0], ["K", "4g", 0, 0.3352, 0], ["Y", "4h", 0, 0.1667, 0.5], ["Np", "2d", 0, 0.5, 0.5], ["Te", "4i", 0.2311, 0, 0.7129], ["Te", "8j", 0.2415, 0.3305, 0.7138]], "relaxed_in": "r²SCAN+rVV10", "starting_structure": "a calculated one from the Alexandria database"}, "values": {"sites": {"Np": {"isomer_shift_mm_per_s": 25, "quadrupole_coupling_mm_per_s": null}}}, "ground_state": {"method": "r²SCAN+rVV10", "program": "dft", "energy_above_hull_meV_per_atom": 0, "magnetic_order": "ferromagnetic", "kind_of_order_is_decided_in_this_method": false}, "notes_on_the_results": {"notes": ["At Np the calculation gives a quadrupole coupling eQVzz of ±6.92 mm/s, from Vzz = ±3.54 and η = 0.99, with Vzz in 10²¹ V/m².", "No quadrupole coupling is given as a value, since the f shell may be partly filled, and this calculation can't be relied on for which of its orbitals are filled.", "No hyperfine field is given, since at Np it usually comes mostly from the 5f electrons' orbital moment, which needs spin–orbit coupling.", "The remaining notes are on the crystal's structure and ground state.", "The magnetic order is undecided, since the lowest states are too close to rank with confidence.", "The gap depends on the order: in r²SCAN+rVV10 and on the same k-points, another state, with opposed spins and no net moment, has a gap that is 0.20 eV wider."]}, "run_times": {"this_property": ["r²SCAN+rVV10 single point with electric field gradients, with its SCF unconverged (12 atoms, 120 k-points, spin-polarised, 800 eV cutoff): 13 min on 16 vCPUs (Intel Xeon).", "r²SCAN+rVV10 single point with electric field gradients (12 atoms, 120 k-points, spin-polarised, 800 eV cutoff): 4.2 min on 32 vCPUs (Intel Xeon).", "Together these used 5.7 vCPU-hours."]}}